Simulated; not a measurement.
{"property": "binding of a point defect to a dislocation", "host": "AlSb", "host_structure": "zinc-blende", "dislocation": "30° Shockley partial", "burgers_vector": "1/6⟨112⟩, 2.52 Å long", "line": "⟨110⟩", "glide_plane": "{111}", "core": "Al core", "form": "glide set, with its core atoms paired along the line", "defect": "P in place of Al", "series": ["Substitutes for Al, and its vacancy, at the 30° Shockley partial (Al core) in AlSb, by defect", "P in place of Al at the dislocations of AlSb, by dislocation"], "definition": "The defect's energy in the perfect crystal less that at its best place found at the core, each over the same cell without it, so that a positive value means attraction. The defect is defined by the atoms added and removed, and may take any shape. The main value has the Fermi level at the middle of each method's own gap, and on each side the charge that HSE06 makes stable there, among those found. The cores' own bands keep their filling. The guest has left its site and is bonded to Al, as when it changes places with a neighbour, both at the core and in the perfect crystal. No start had the guest and that neighbour far apart, which may be lower still.", "cell": "A periodic cell of 576 atoms, 17.5 Å long along the line, has two straight dislocations of opposite sign, joined by a ribbon of intrinsic stacking fault. Each lies 21 Å from the nearest other, and the cell was strained to cancel its mean stress, except along the line. The two cores are chemically unlike, and can carry opposite charges, which shifts each one's electrostatic potential. One dislocation takes the defect.", "method": "Plane-wave PAW DFT in our DFT code, at 0 K, with no vibrations or spin–orbit coupling. Every run has a cutoff of 330 eV (the middle of its fade, and below the program's default for many elements), with our DFT code's larger frozen core for Sb, and Gaussian smearing of 0.01 eV. r²SCAN relaxed the structures, at its own lattice. The values in HSE06 and a dielectric-dependent r²SCAN hybrid (9.7% exact exchange, which is 1/ε∞ in r²SCAN) are single points on those. Each supercell's energy follows our DFT code's search for lower electronic states, magnetic ones included. The reference is a perfect supercell of 576 atoms with the same length along the line. Forces are under 0.02 eV/Å, at the k-point (¼, ¼, ¼). Charged cells have Kumagai and Oba's correction, with r²SCAN's static permittivity (a mean of 11.6), and the two cells are aligned by the potential at the atoms farthest from the cores. A charge counts only where our own test finds its carriers bound to the defect, and not spread through the cell or along a core. A carrier that only a hybrid's own relaxation would trap is missed.", "search": "At the core the learned potential PET-MAD made 62 relaxations, from unlike sites and from random leaps. At each charge of the main search another learned potential relaxed 42 starts. DFT relaxed 26 structures: the lowest of those and some sites picked for their strain or bonding, and at other charges its own lowest and some with a bond opened, and some in which the guest had changed places with a neighbour, on selected bonds only. The perfect crystal was searched likewise, with 21 in DFT, some from such a change of places.", "known_errors": "This kind of calculation missed its small check against measurements. In Si, r²SCAN binds neutral O 44% and neutral B 90% more strongly than measured, and neutral Au 53% more weakly, though measurements average over sites. A weaker check of sites, mostly against images of nitride alloys, passed with 9 of 10: in eight cases in GaN, AlN and diamond (four from one experiment) r²SCAN puts the solute on the observed side of the core, as its size alone would, and in GaN it picks the dislocation that gathers more Al, but not the one that gathers more Mg. Binding energies in other hosts, and the charge levels, are unchecked. In 15 repeats, a cell with 1.8 times the atoms changed r²SCAN's binding by 0.025 eV (3%) on average, and by up to 0.08 eV (20%) for a charged dopant in GaAs. In 5, a longer line changed it by 0.016 eV (1%) on average. In 29 random cases, two searches from different seeds, one twice as wide and neither with exchanges of atoms, gave main values within 0.05 eV in 25. For a vacancy and an interstitial in SiC they differed by 0.6 and 0.7 eV (19 and 66%). In 6 cases the energy at some charge differed by over 0.1 eV, so the other charges and the levels are less sure. On 67 bindings in 14 semiconductors, r²SCAN in VASP differed by 0.024 eV (2%) on average, and at most by 0.18 eV (43%), for Cu in InP. That leaves out five in which VASP ended in another spin state, and those in which it gave no value. In 58 tests of r²SCAN, PBEsol and RPBE on small cells, these settings gave forces within 0.5% of those at 600 eV with the default cores.", "doubts": ["A charged defect's binding here includes the electrostatic potential of a charged line, which depends on the distance to the other core, and in a real crystal on its screening."], "charge": {"at_the_core": 1, "in_the_perfect_crystal": 0}, "binding_energy_eV": {"r²SCAN": 0.83, "HSE06": 0.89, "dielectric-dependent r²SCAN hybrid": 0.9}, "agreement": "All find attraction. They span 0.07 eV, or 8% of their mean size.", "by_charge": {"+2": {"r²SCAN at the core": "3 Al + 1 Sb at 2.42–2.59 Å, 0.0 μB", "r²SCAN in the perfect crystal": "3 Al + 1 Sb at 2.49–2.62 Å, 0.0 μB", "binding_eV": {"r²SCAN": 1.69, "HSE06": 1.7}}, "+1": {"r²SCAN at the core": "3 Al + 1 Sb at 2.39–2.65 Å, 1.0 μB", "r²SCAN in the perfect crystal": "3 Al + 1 Sb at 2.42–2.80 Å, 1.0 μB", "binding_eV": {"r²SCAN": 1.17, "HSE06": 1.18}}, "0": {"r²SCAN at the core": "3 Al at 2.30–2.38 Å, 0.0 μB", "r²SCAN in the perfect crystal": "3 Al at 2.36 Å, 0.0 μB", "binding_eV": {"r²SCAN": 0.84, "HSE06": 0.89}}, "−1": {"r²SCAN at the core": "not calculated", "r²SCAN in the perfect crystal": "3 Al + 1 Sb at 2.35–2.82 Å, 1.0 μB"}, "−2": {"r²SCAN at the core": "changes the other dislocation's bonds, probably by passing carriers to it", "r²SCAN in the perfect crystal": "3 Al + 1 Sb at 2.33–2.82 Å, 0.0 μB"}}, "charge_levels": {"about": "Transitions between the charges that count, in eV above the perfect crystal's valence edge, so with no shallow, hydrogen-like ones. HSE06 has only the charges that r²SCAN makes stable, or nearly so, in or near its gap, at the core or in the crystal. The core's are given only within the window in which the clean core stays neutral, as judged by the clean array's bands and by opening a bond to trap two carriers.", "r²SCAN": {"crystal's_gap": 1.52, "in_the_perfect_crystal": {"+2/+1": 0.04, "+1/0": 0.42, "0/−2": 1.41}, "window": [0.14, 1.0], "at_the_core": {"+2/+1": 0.56, "+1/0": 0.75}, "binding_eV_with_the_Fermi_level_at_the_window's_ends": [1.59, 0.84]}, "HSE06": {"crystal's_gap": 1.79, "in_the_perfect_crystal": {"+2/+1": 0.28, "+1/0": 0.6, "0/−2": 1.61}, "window": [0.28, 1.35], "at_the_core": {"+2/+1": 0.79, "+1/0": 0.9}, "binding_eV_with_the_Fermi_level_at_the_window's_ends": [1.7, 0.89]}}, "by_place": {"about": "r²SCAN's binding at each unlike place that it relaxed, with the charge 0 there and in the perfect crystal. In the crystal the guest has changed places with a neighbour, so a place where it has kept its site is omitted, unless that is the best. Where the guest has left its site, x and y are its own, and the volume is that site's.", "columns": ["x from the core's middle (Å)", "y", "the clean site's volume (% over the crystal's)", "nearest atoms", "binding (eV)"], "rows": [[2.8, -0.7, -2.9, "3 Al at 2.30–2.38 Å", 0.84], [-2.5, -0.7, -3.7, "3 Al at 2.31–2.39 Å", 0.82], [0.0, 3.5, -2.9, "3 Al + 1 Sb at 2.37–2.76 Å", 0.72], [0.1, 3.5, -3.7, "3 Al + 1 Sb at 2.35–2.79 Å", 0.71], [-2.6, -0.6, -2.9, "3 Al + 1 Sb at 2.37–2.58 Å", 0.71], [2.9, -0.8, -3.7, "3 Al + 1 Sb at 2.35–2.74 Å", 0.68], [-0.2, -4.3, 3.1, "3 Al at 2.35–2.37 Å", 0.6], [0.2, 3.0, -1.5, "3 Al + 1 Sb at 2.36–2.75 Å", 0.06]]}, "structures_in_r²SCAN": {"about": "Of the main states. Atoms are given in Å from the guest, with z along the line, and at the core y normal to {111}. The crystal's nearest neighbours are 2.68 Å apart. A Löwdin charge depends on its basis, and suits only a comparison of the two places.", "clean_core": {"period_ang": 8.74, "in_8.74_ang_of_line": {"rings_of_3_4_5_or_7_atoms": {"5": 3}, "atoms_without_their_four_usual_neighbours": {"Al bonded to 1 Al and 3 Sb": 2}}, "shortest_and_longest_bonds_ang": {"Al–Sb": [2.63, 2.77], "Al–Al": [2.62, 2.62]}, "least_and_greatest_bond_angle_deg": [86, 129]}, "at_the_core": {"ang_from_the_core's_middle": 3.3, "side": "the extra half-plane's (compressed)", "clean_site's_Voronoi_volume_percent_over_the_crystal's": -3.7, "clean_site's_neighbours": {"Al": 1, "Sb": 3}, "electron's_potential_energy_at_the_clean_site_over_the_far_atoms'_eV": 0.76, "nearest_atoms": "3 Al + 1 Sb at 2.39–2.65 Å", "ang_off_its_site": 2.88, "host_atoms_that_moved_over_0.3_bonds": 1, "Lowdin_charge_e": -0.26, "moment_added_to_the_cell_muB": 1.0, "guest's_Hirshfeld_moment_muB": 0.11, "charge_correction_eV": 0.06, "shape": "The guest has left its site and is bonded to Al, as when it changes places with a neighbour. The clean site is the one that it has left.", "atoms": ["P 0.00 0.00 0.00", "Al 2.31 0.62 -0.11", "Al -1.21 0.72 -1.94", "Al -1.18 0.54 2.10", "Sb -0.06 -2.54 -0.74", "Sb 2.46 3.27 -0.05", "Sb -3.67 -0.35 -1.84", "Sb 3.57 -0.29 2.04", "Sb -1.28 3.22 2.25", "Sb -1.31 3.36 -2.06", "Sb -0.07 -0.13 -4.21", "Sb 3.61 -0.34 -2.29", "Sb -0.08 -0.22 4.40", "Sb -3.69 -0.34 2.44", "Al -0.04 -2.69 -3.58", "Sb 2.39 -3.93 -0.39", "Sb -2.43 -3.97 0.50"]}, "in_the_perfect_crystal": {"nearest_atoms": "3 Al at 2.36 Å", "ang_off_its_site": 3.18, "host_atoms_that_moved_over_0.3_bonds": 1, "Lowdin_charge_e": -0.39, "moment_added_to_the_cell_muB": 0.0, "relaxation_volume_from_the_cell's_pressure_ang3": -0.7, "shape": "The guest has left its site and is bonded to Al, as when it changes places with a neighbour.", "atoms": ["P 0.00 0.00 0.00", "Al 2.31 0.47 0.00", "Al -1.15 0.47 -2.01", "Al -1.15 0.47 2.01", "Sb 0.00 -2.95 0.00", "Sb -1.26 3.12 -2.19", "Sb -1.26 3.12 2.19", "Sb 2.53 3.12 0.00", "Sb -3.69 -0.49 2.14", "Sb -3.69 -0.49 -2.14", "Sb 3.70 -0.49 2.13", "Sb 3.70 -0.49 -2.13", "Sb -0.01 -0.48 4.28", "Sb -0.01 -0.48 -4.28", "Al -2.51 3.99 0.00", "Al 1.26 4.00 2.18", "Al 1.26 4.00 -2.18"]}}, "run_times": ["r²SCAN relaxation of the host alone in the dipole's cell, with a search for lower electronic states, in our DFT code (576 atoms): 37 s on one H100.", "a search of a defect's sites and shapes, with the learned potential PET-MAD, 2 runs (576 atoms): 213 to 228 s each on 16 vCPUs (AMD EPYC, Intel Xeon).", "r²SCAN relaxation of the defect in the dipole's cell, with a search for lower electronic states, in our DFT code, 26 runs (576 atoms): 35 to 233 s each on one H100.", "relaxations with a learned potential, and not DFT, 9 runs (576 atoms): 2 to 6 s each on one shared H100.", "r²SCAN relaxation of the host after the guest has left, in the dipole's cell, with a search for lower electronic states, in our DFT code, 3 runs (576 atoms): 35 to 37 s each on one H100.", "HSE06 single point of the defect in the dipole's cell, with a search for lower electronic states, in our DFT code, 3 runs (576 atoms): 64 to 71 s each on one H100.", "HSE06 single point of the host alone in the dipole's cell, with a search for lower electronic states, in our DFT code (576 atoms): 66 s on one H100.", "r²SCAN relaxation of carriers that the clean core traps, in the dipole's cell, with a search for lower electronic states, in our DFT code, 2 runs (576 atoms): 34 to 206 s each on one H100.", "HSE06 single point of carriers that the clean core traps, in the dipole's cell, with a search for lower electronic states, in our DFT code (576 atoms): 61 s on one H100.", "dielectric-dependent r²SCAN hybrid single point of the defect in the dipole's cell, with a search for lower electronic states, in our DFT code (576 atoms): 96 s on one H100.", "dielectric-dependent r²SCAN hybrid single point of the host alone in the dipole's cell, with a search for lower electronic states, in our DFT code (576 atoms): 89 s on one H100.", "r²SCAN relaxation of the host alone in the perfect supercell, with a search for lower electronic states, in our DFT code (576 atoms): 31 s on one H100.", "r²SCAN relaxation of the defect in the perfect supercell, with a search for lower electronic states, in our DFT code, 21 runs (576 atoms): 34 to 84 s each on one H100.", "HSE06 single point of the defect in the perfect supercell, with a search for lower electronic states, in our DFT code, 5 runs (576 atoms): 63 to 69 s each on one H100.", "HSE06 single point of the host alone in the perfect supercell, with a search for lower electronic states, in our DFT code (576 atoms): 67 s on one H100.", "dielectric-dependent r²SCAN hybrid single point of the defect in the perfect supercell, with a search for lower electronic states, in our DFT code (576 atoms): 95 s on one H100.", "dielectric-dependent r²SCAN hybrid single point of the host alone in the perfect supercell, with a search for lower electronic states, in our DFT code (576 atoms): 93 s on one H100."]}